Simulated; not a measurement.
{"formula": "SrBi2PtO6", "space_group": "R3", "property": "phonon spectrum", "method": {"name": "harmonic phonons by finite displacements in r²SCAN", "program": "Our DFT code for the forces and phonopy 4.13 for the dynamical matrices, with our own scripts for the force constants, their interpolation and the sums", "known_error": "In our tests of r²SCAN, 11 of 136 crystals with a measured structure had an imaginary mode, and in 7 crystals whose lowest mode was at 20i to 73i cm⁻¹, VASP's lay within 9 cm⁻¹ of it. Those tests had phonopy's usual interpolation, and not this one, which hasn't been tested against measurement. It's least sure for the softest sound waves, which it can make too stiff or too soft, above all in layers, chains or molecules."}, "notes": ["The force constants are from frozen waves at 4 distinct wavevectors, on a superlattice that is at least 11 Å across.", "The LO–TO splitting is from Born charges and ε∞ found by perturbation theory in our DFT code with r²SCAN.", "The optical frequencies at Γ are without the shift of the longitudinal modes.", "The zone's boundary is listed only where a wave doubles the cell.", "A negative frequency is an imaginary one.", "Wavevectors q are in the reciprocal axes of the conventional cell.", "The vibrations are calculated without spin–orbit coupling, which can shift them with such heavy atoms.", "The remaining notes are on the crystal's structure and ground state.", "In our tests on compounds of Rh, Ir, Pd, Pt or Au with oxygen or a halogen, the gap in r²SCAN was typically 30 to 50% narrower than HSE06's, which may itself be too wide.", "With spin–orbit coupling a gap in r²SCAN is usually too narrow, so it needn't be nearer the real one than the gap without."], "caution": "Some of these results are doubtful; see the notes after them.", "structure": {"cell": {"a": 5.921, "c": 14.922}, "sites": [["Sr", "3a", 0, 0, 0], ["Bi", "3a", 0, 0, 0.2189], ["Bi", "3a", 0, 0, 0.7287], ["Pt", "3a", 0, 0, 0.5209], ["O", "9b", 0.0181, 0.7531, 0.6064], ["O", "9b", 0.0601, 0.3332, 0.1185]], "relaxed_in": "r²SCAN", "starting_structure": "a calculated one from the Alexandria database"}, "values": {"has_imaginary_modes": true, "most_imaginary_frequency_cm-1": -33, "most_imaginary_at": "q = (0, 1/2, 1)", "highest_frequency_cm-1": 647, "optical_frequencies_at_gamma_cm-1": [40, 40, 96, 117, 125, 125, 172, 178, 178, 203, 203, 220, 246, 253, 253, 333, 333, 339, 374, 374, 446, 450, 450, 491, 623, 623, 641], "highest_longitudinal_frequency_at_gamma_cm-1": 646, "frequencies_at_zone_boundary_cm-1": {"q = (0, 1/2, 1)": [-33, 36, 61, 66, 71, 78, 102, 119, 126, 136, 170, 175, 189, 203, 233, 251, 272, 286, 306, 314, 350, 382, 413, 454, 464, 468, 500, 623, 632, 641], "q = (1/2, 0, 1/2)": [7, 59, 64, 71, 85, 90, 116, 125, 144, 149, 163, 172, 186, 211, 229, 250, 263, 286, 316, 324, 356, 378, 412, 453, 469, 480, 510, 622, 634, 647], "q = (0, 0, 3/2)": [17, 58, 58, 75, 75, 86, 138, 138, 153, 154, 154, 162, 186, 186, 216, 257, 276, 276, 333, 333, 366, 366, 416, 450, 450, 467, 542, 623, 623, 646]}, "dispersion_cm-1": {"(ζ, 0, 0)": {"ζ = 0": [0, 0, 0, 40, 93, 96, 117, 125, 142, 172, 178, 196, 203, 220, 226, 246, 253, 260, 333, 339, 363, 374, 387, 446, 450, 491, 510, 623, 641, 646], "ζ = 3/4*": [37, 47, 56, 68, 83, 90, 109, 130, 145, 150, 165, 178, 188, 200, 228, 258, 271, 290, 311, 328, 354, 369, 417, 445, 460, 477, 517, 621, 630, 646], "ζ = 3/2": [-33, 36, 61, 66, 71, 78, 102, 119, 126, 136, 170, 175, 189, 203, 233, 251, 272, 286, 306, 314, 350, 382, 413, 454, 464, 468, 500, 623, 632, 641]}, "(ζ, ζ, 0)": {"ζ = 0": [0, 0, 0, 40, 93, 96, 117, 125, 142, 172, 178, 196, 203, 220, 226, 246, 253, 260, 333, 339, 363, 374, 387, 446, 450, 491, 510, 623, 641, 646], "ζ = 1/3*": [36, 54, 63, 70, 76, 88, 108, 117, 137, 152, 166, 176, 193, 214, 225, 258, 273, 288, 303, 327, 331, 378, 411, 460, 468, 479, 493, 621, 636, 642], "ζ = 1/2": [-33, 36, 61, 66, 71, 78, 102, 119, 126, 136, 170, 175, 189, 203, 233, 251, 272, 286, 306, 314, 350, 382, 413, 454, 464, 468, 500, 623, 632, 641]}, "(0, 0, ζ)": {"ζ = 0": [0, 0, 0, 40, 40, 97, 125, 125, 147, 178, 178, 196, 203, 203, 241, 253, 253, 256, 333, 333, 369, 374, 374, 450, 450, 469, 544, 623, 623, 646], "ζ = 1/8*": [-2, -2, 10, 42, 42, 96, 124, 125, 147, 178, 178, 196, 200, 205, 241, 253, 255, 256, 330, 335, 370, 372, 375, 450, 450, 469, 544, 622, 624, 646], "ζ = 3/4*": [28, 30, 44, 71, 74, 86, 120, 128, 144, 172, 175, 178, 182, 195, 231, 260, 264, 282, 316, 341, 364, 374, 392, 450, 451, 467, 543, 620, 625, 646], "ζ = 3/2": [17, 58, 58, 75, 75, 86, 138, 138, 153, 154, 154, 162, 186, 186, 216, 257, 276, 276, 333, 333, 366, 366, 416, 450, 450, 467, 542, 623, 623, 646]}}, "density_of_states": {"bin_width_cm-1": 40, "percent_of_modes": [4, 11, 9, 8, 11, 6, 7, 7, 6, 4, 3, 9, 4, 0, 0, 7, 3], "percent_imaginary": 0.2}, "mean_frequency_cm-1": null, "zero_point_energy_meV_per_atom": null, "vibrational_entropy_J_per_K_mol_atoms": null, "isochoric_heat_capacity_J_per_K_mol_atoms": null}, "ground_state": {"method": "r²SCAN", "program": "our DFT code", "energy_above_hull_meV_per_atom": 116, "magnetic_order": "none"}, "notes_on_the_results": {"notes": ["For the interpolation, each force constant, apart from the dipoles' part, which is summed by Ewald's method, is shared among its pair's periodic images, with weights that fall as the seventh power of their distance, and the shares are then adjusted to meet Born and Huang's conditions of rotational invariance and zero stress. That leaves the modes at the superlattice's own wavevectors as they were calculated.", "There are imaginary modes at 1 of the 4 wavevectors that were calculated. The lowest calculated mode is 33i cm⁻¹ at q = (0, 1/2, 1). It has 35% of its kinetic energy on Bi, 28% on O, 20% on Pt and 18% on Sr. O moves furthest. So the crystal would distort at 0 K, unless zero-point motion prevents it. Heat can make such a structure stable, which harmonic phonons can't show.", "The sums over the modes don't count as values, since they need every mode to be real. With every imaginary mode, which is 0.2% of all, taken as a real one of the same size, the sums over the zone give a mean frequency of 275 cm⁻¹, a zero-point energy of 51.1 meV per atom, and at 298 K an entropy of 27.2 and a heat capacity of 20.9 J/(K·mol of atoms). The lowest gap in the spectrum runs from 421 to 444 cm⁻¹.", "The dispersion's lines are in the reciprocal axes of the conventional cell, and run from Γ up to the wave that doubles the primitive cell. A point with * is interpolated, which is least sure for the lowest branches, and can make a real mode imaginary, or an imaginary one real. At ζ = 0 the longitudinal modes have their shift for that direction."]}, "run_times": {"this_property": ["Our DFT code, r²SCAN single point (10 atoms, 6×6×6 k-mesh): 27 s on 4 vCPUs (Intel Xeon).", "Our DFT code, r²SCAN single point, 92 runs: from 6 s (10 atoms, 6×6×6 k-mesh) to 60 s (20 atoms, 108 k-points) on 16 vCPUs, summing to 25 min.", "Our DFT code, r²SCAN DFPT permittivity and Born charges with their ground state (10 atoms, 100 k-points, further k-points of its own for the field's response): 10 s on 16 vCPUs (AMD EPYC).", "phonopy, phonon spectrum and thermal properties from given force constants (10 atoms): 6 s on 4 vCPUs (Intel Xeon).", "phonopy, phonon spectrum and thermal properties from given force constants (10 atoms): 24 s on 1 vCPU (Intel Xeon).", "phonopy, phonon density of states from given force constants (10 atoms): 10 s on 1 vCPU (Intel Xeon).", "phonopy, phonon dispersion from given force constants (10 atoms): 1 s on 1 vCPU (Intel Xeon).", "Together these used 6.7 vCPU-hours."]}}